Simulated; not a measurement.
{"material": "amorphous Al₅₁La₃₆Zn₁₃ oxide", "family": "silicate glasses and oxynitrides", "design": {"base": "Al", "second": "La", "second_percent": 36, "third": "Zn", "third_percent": 13, "fourth": null, "fourth_percent": 0, "nitrogen": 0}, "nominal_atomic_percent": {"Al": 20.94, "La": 14.78, "O": 58.93, "Zn": 5.34}, "method": "One cell of this glass, which learned potentials quenched from the melt and DFT then relaxed. One cell's values scatter about the glass's. Springs kept the hot anions from pairing. So fast a quench leaves more disorder than a real glass has, and the composition may really crystallise or unmix. VASP then calculated the cells in r²SCAN+rVV10 at one k-point, without spin. A cell counts as relaxed if no force is over 0.15 eV/Å. A learned potential proposes how the ions follow a strain or a field, and directions in which it slides are pinned. That can leave one cell's modulus a fifth too high. The moduli are Voigt's averages, an upper bound. Neighbours are counted within 1.32 times the cation's usual distance to its three nearest anions, and their means are over the cations. The mean bond length averages each kind of bond's median. The formation energy is from the elements' crystals and molecules, whose runs had their own cutoff and k-meshes, with no correction. The electrons' responses are plain r²SCAN's. The spectrum is of independent electrons on a finer mesh, with the empty bands raised by HSE06's shift. Tauc's line is fitted where α is 30,000 to 200,000 per cm, and no gap is given where it ends well below the cells' lowest transitions. The index is at 633 nm, from ε∞ in a finite field, with that spectrum's dispersion.", "check_against_measurements": {"summary": "Against measurements on dense films and bulk glasses of oxides and oxynitrides, this method's mean error, and its root-mean-square error in a change, were: density 1% low and 5% (45 cases); Young's modulus 18% low and 21% (29 cases); index 1% high and 3% (34 cases); dielectric constant κ 3% low and 37% (76 cases); Tauc gap 13% low and 23% (31 cases, and 1 with no value). Over amorphous materials of all sorts, they were 1% high and 2% for 50 bond lengths, and 1% high and 13% for 53 coordination numbers. No formation energy or thermal conductivity was compared.", "properties": {"density": {"bar": "met", "least_change_taken_as_resolved": "12%"}, "Young's modulus": {"bar": "missed, with an error in a change of 21% (23% among films), against a bar of 11% and 64% for predicting no change", "least_change_taken_as_resolved": "26%"}, "refractive index": {"bar": "missed, with an error in a change of 4.1% among films, against a bar of 3.5% and 19% for predicting no change", "least_change_taken_as_resolved": "7%"}, "dielectric constant κ": {"bar": "missed, with an error in a change of 37% (45% among films), against a bar of 15% and 90% for predicting no change", "least_change_taken_as_resolved": "45%"}, "Tauc gap": {"bar": "missed, with an error in a change of 23%, against a bar of 9% and 39% for predicting no change", "least_change_taken_as_resolved": "26%"}, "mean bond length": {"bar": "missed, with an error in a change of 2.7% among films, against a bar of 2% and 22% for predicting no change", "least_change_taken_as_resolved": "4%"}, "mean coordination number": {"bar": "missed, with an error in a change of 13% (15% among films), against a bar of 10% and 69% for predicting no change", "least_change_taken_as_resolved": "17%"}}}, "known_limit": "In the comparison with measurements, five of nine films with much La or Zr had a calculated κ of 1.6 to 1.8 times the measured one, though two of LaLuO₃ had a third too little. So a rise in κ that comes from adding either may not be real.", "atoms_in_the_cell": {"Al": 21, "La": 15, "O": 59, "Zn": 5}, "density_g_per_cm3": 4.808, "youngs_modulus_gpa": 93.202, "mean_coordination": 5.317, "mean_bond_length_angstrom": 2.157, "formation_energy_ev_per_atom": -3.268, "bulk_modulus_gpa": 92.229, "shear_modulus_gpa": 34.997, "failures": [], "structure_from_the_learned_potential": {"cubic_cell_side_angstrom": 11.078, "positions_angstrom": {"Al": [[10.137, 5.286, 3.935], [6.517, 1.322, 5.441], [7.121, 3.306, 0.121], [2.505, 2.605, 10.021], [1.226, 0.776, 1.202], [0.654, 1.206, 7.813], [9.421, 2.904, 6.165], [10.193, 9.671, 3.708], [9.754, 7.373, 5.836], [5.126, 9.736, 6.548], [1.981, 9.241, 3.142], [4.377, 4.778, 0.201], [10.755, 9.208, 8.628], [4.054, 1.28, 7.192], [7.614, 2.144, 8.065], [5.535, 9.607, 0.869], [6.933, 7.409, 7.713], [8.822, 5.37, 7.745], [10.55, 3.355, 9.413], [3.405, 7.296, 1.444], [3.693, 3.535, 4.815]], "La": [[1.884, 3.891, 2.031], [1.298, 4.583, 6.564], [4.064, 6.919, 5.096], [1.499, 1.192, 4.681], [7.097, 4.904, 4.541], [7.092, 8.631, 3.547], [4.054, 7.588, 9.181], [5.299, 1.641, 2.16], [8.922, 1.37, 3.185], [7.799, 7.082, 10.932], [0.087, 8.895, 0.708], [5.022, 4.364, 7.908], [8.876, 0.318, 10.584], [8.799, 10.388, 6.533], [1.001, 6.018, 9.955]], "O": [[6.325, 8.243, 9.303], [8.207, 3.854, 7.128], [7.061, 8.818, 1.202], [11.061, 2.328, 6.55], [2.319, 4.615, 4.49], [5.401, 3.422, 0.658], [3.829, 5.596, 1.632], [10.177, 6.784, 0.111], [11.045, 0.274, 0.111], [9.212, 8.676, 4.783], [6.591, 2.436, 4.028], [2.189, 0.521, 7.222], [5.091, 5.65, 9.976], [11.038, 4.921, 2.519], [8.305, 6.524, 6.434], [10.722, 10.904, 8.079], [5.202, 8.947, 4.937], [1.327, 8.73, 9.043], [3.812, 2.197, 8.886], [4.871, 0.391, 5.638], [2.661, 5.643, 7.989], [8.279, 1.597, 6.261], [3.715, 8.67, 7.039], [8.704, 6.156, 3.499], [2.412, 10.227, 4.508], [9.575, 9.183, 9.941], [4.916, 4.587, 5.434], [9.26, 2.285, 9.068], [10.442, 4.824, 8.298], [1.032, 2.506, 8.982], [7.649, 0.35, 8.522], [6.697, 2.813, 9.515], [5.936, 2.151, 7.044], [1.874, 10.324, 1.768], [7.813, 6.224, 8.816], [3.123, 7.943, 3.037], [0.638, 1.791, 2.56], [6.814, 9.078, 6.953], [5.176, 10.424, 2.4], [3.5, 2.434, 3.454], [5.807, 11.0, 10.871], [9.56, 3.671, 4.602], [9.348, 10.289, 2.299], [8.006, 4.739, 0.489], [10.462, 0.057, 4.667], [7.401, 11.026, 4.565], [5.474, 6.55, 7.238], [5.932, 6.657, 3.843], [3.191, 2.678, 6.279], [4.744, 10.839, 8.056], [10.222, 8.305, 7.239], [0.363, 8.619, 3.166], [11.076, 4.012, 10.922], [10.858, 6.078, 5.37], [2.488, 1.763, 0.465], [1.961, 7.276, 0.43], [4.426, 8.331, 0.439], [7.711, 1.925, 1.122], [2.79, 4.235, 10.638]], "Zn": [[4.272, 10.359, 4.052], [6.348, 10.11, 9.002], [5.301, 1.351, 9.745], [9.828, 5.024, 1.018], [2.326, 9.765, 7.715]]}}, "structure_relaxed_by_dft": {"cubic_cell_side_angstrom": 11.063, "positions_angstrom": {"Al": [[10.133, 5.281, 3.929], [6.507, 1.331, 5.433], [7.116, 3.299, 0.115], [2.509, 2.609, 10.008], [1.217, 0.781, 1.204], [0.663, 1.213, 7.796], [9.411, 2.906, 6.151], [10.183, 9.657, 3.707], [9.728, 7.369, 5.826], [5.119, 9.731, 6.544], [1.969, 9.22, 3.155], [4.387, 4.764, 0.204], [10.737, 9.194, 8.623], [4.034, 1.283, 7.183], [7.614, 2.15, 8.053], [5.512, 9.592, 0.859], [6.926, 7.399, 7.7], [8.816, 5.366, 7.726], [10.542, 3.345, 9.403], [3.393, 7.283, 1.448], [3.684, 3.534, 4.804]], "La": [[1.885, 3.896, 2.023], [1.306, 4.573, 6.563], [4.066, 6.909, 5.098], [1.507, 1.179, 4.667], [7.087, 4.905, 4.526], [7.082, 8.638, 3.545], [4.034, 7.562, 9.154], [5.305, 1.624, 2.161], [8.922, 1.378, 3.182], [7.747, 7.046, 10.921], [0.068, 8.882, 0.719], [5.038, 4.346, 7.905], [8.846, 0.309, 10.572], [8.8, 10.385, 6.529], [0.984, 6.008, 9.944]], "O": [[6.3, 8.22, 9.29], [8.19, 3.857, 7.106], [7.031, 8.792, 1.2], [11.054, 2.328, 6.534], [2.307, 4.608, 4.48], [5.402, 3.402, 0.661], [3.843, 5.592, 1.632], [10.147, 6.789, 0.104], [11.032, 0.272, 0.103], [9.196, 8.673, 4.778], [6.601, 2.44, 4.011], [2.198, 0.523, 7.211], [5.12, 5.639, 9.976], [11.04, 4.931, 2.517], [8.281, 6.521, 6.42], [10.725, 10.887, 8.061], [5.203, 8.94, 4.938], [1.314, 8.69, 9.036], [3.811, 2.195, 8.877], [4.861, 0.397, 5.634], [2.674, 5.632, 7.977], [8.27, 1.602, 6.252], [3.708, 8.657, 7.027], [8.701, 6.158, 3.486], [2.402, 10.188, 4.536], [9.545, 9.183, 9.927], [4.91, 4.583, 5.423], [9.251, 2.282, 9.044], [10.431, 4.813, 8.282], [1.039, 2.506, 8.969], [7.632, 0.359, 8.512], [6.692, 2.816, 9.497], [5.932, 2.149, 7.034], [1.862, 10.323, 1.797], [7.814, 6.223, 8.799], [3.12, 7.933, 3.04], [0.619, 1.798, 2.561], [6.811, 9.073, 6.953], [5.162, 10.402, 2.395], [3.502, 2.436, 3.439], [5.81, 10.98, 10.855], [9.55, 3.665, 4.583], [9.337, 10.273, 2.297], [8.004, 4.728, 0.492], [10.466, 0.048, 4.674], [7.394, 11.015, 4.57], [5.471, 6.534, 7.219], [5.916, 6.652, 3.83], [3.176, 2.68, 6.267], [4.736, 10.828, 8.048], [10.186, 8.3, 7.234], [0.356, 8.585, 3.167], [0.004, 4.007, 10.909], [10.829, 6.068, 5.379], [2.478, 1.771, 0.472], [1.935, 7.251, 0.456], [4.391, 8.327, 0.429], [7.726, 1.925, 1.115], [2.796, 4.24, 10.623]], "Zn": [[4.26, 10.34, 4.053], [6.345, 10.083, 8.98], [5.315, 1.327, 9.698], [9.824, 5.038, 1.023], [2.299, 9.742, 7.68]]}}, "run_times": ["melt and quench on the learned potential PET-MAD-S 1.6 (with VASP's single points, to correct its pressure), 6 runs (100 to 102 atoms): 4,861 to 9,520 s each on 4 vCPUs (AMD EPYC, Intel Xeon).", "r²SCAN+rVV10 relaxation in VASP, 6 runs (100 to 102 atoms): 621 to 2,802 s each on 16 vCPUs (AMD EPYC, Intel Xeon).", "r²SCAN response to a field in VASP, 4 runs (100 to 102 atoms): 1,791 to 4,669 s each on 16 vCPUs (AMD EPYC, Intel Xeon).", "r²SCAN+rVV10 force constants in VASP, 4 runs (100 to 102 atoms): 1,702 to 2,348 s each on 16 vCPUs (AMD EPYC, Intel Xeon).", "r²SCAN+rVV10 elastic constants in VASP, 5 runs (100 to 102 atoms): 2,816 to 4,461 s each on 16 vCPUs (AMD EPYC, Intel Xeon).", "HSE06 levels in VASP, 4 runs (100 to 102 atoms): 283 to 1,061 s each on 16 vCPUs (AMD EPYC, Intel Xeon).", "r²SCAN optical spectrum in VASP, 4 runs (100 to 102 atoms): 846 to 1,370 s each on 16 vCPUs (AMD EPYC, Intel Xeon).", "r²SCAN+rVV10 elastic constants in VASP, with no result: 3,131 s on 16 vCPUs (AMD EPYC)."]}